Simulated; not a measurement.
{"material": "amorphous Fe₆₀P₂₅Ni₁₅", "nominal_atomic_percent": {"Fe": 60.0, "Ni": 15.0, "P": 25.0}, "how_its_cells_were_made": "The learned potential PET-OMat-S 1.0 cooled 4 melts of about 100 atoms (starting temperature 1400 to 1600 K) at 16 to 17 K/ps, with its pressure corrected to DFT's, to 45% of their starting temperature, and then to 300 K in a few ps. VASP, in r²SCAN at one k-point, with collinear spin from a ferromagnetic start, then relaxed each glass's atoms and volume at 0 K. So fast a quench leaves more disorder than a real glass has, and the composition may really crystallise or unmix.", "cell": "Number 1 of 4. One cell's values scatter about the glass's.", "atoms_in_the_cell": {"Fe": 59, "Ni": 15, "P": 24}, "structure": {"method": "A learned potential's quench, relaxed in r²SCAN by VASP.", "cubic_cell_side_angstrom": 10.44, "positions_angstrom": {"Fe": [[2.21, 8.73, 4.38], [6.08, 8.41, 3.17], [10.35, 2.83, 0.37], [10.18, 7.0, 0.62], [6.38, 6.63, 6.68], [0.34, 10.34, 4.04], [6.08, 9.33, 6.07], [4.45, 4.69, 5.28], [5.34, 1.56, 6.46], [2.22, 5.96, 1.82], [9.93, 4.79, 7.59], [0.82, 7.72, 2.7], [9.22, 1.87, 4.42], [3.01, 1.81, 1.76], [5.37, 4.06, 7.46], [7.52, 5.06, 8.23], [3.35, 0.2, 10.26], [8.32, 9.75, 4.16], [3.09, 1.12, 4.14], [2.28, 0.69, 7.97], [3.27, 4.56, 8.72], [2.45, 2.57, 10.04], [5.21, 6.19, 9.01], [0.02, 4.02, 5.3], [9.9, 4.92, 1.87], [4.39, 7.37, 5.05], [3.53, 7.83, 2.52], [5.17, 2.19, 0.46], [4.84, 10.37, 8.25], [1.23, 3.17, 8.19], [3.3, 3.81, 3.14], [0.24, 9.32, 10.34], [1.26, 4.96, 10.15], [7.79, 3.72, 0.49], [7.46, 6.28, 10.39], [9.58, 0.21, 6.35], [5.27, 6.45, 1.36], [6.73, 8.31, 8.62], [7.36, 10.05, 1.98], [4.74, 10.35, 1.83], [9.19, 7.23, 8.73], [10.4, 8.1, 5.21], [0.45, 9.04, 7.8], [4.57, 8.13, 7.52], [7.78, 2.84, 6.7], [3.69, 10.01, 6.06], [8.49, 4.37, 3.87], [6.2, 10.44, 10.19], [1.94, 10.04, 2.18], [8.43, 8.51, 6.76], [8.3, 1.14, 10.43], [5.75, 0.48, 4.13], [8.73, 6.04, 5.81], [6.45, 2.31, 8.86], [0.95, 2.24, 3.23], [8.87, 2.9, 8.88], [2.19, 8.23, 0.5], [1.28, 7.06, 8.98], [3.85, 4.34, 0.68]], "Ni": [[8.71, 7.14, 3.22], [9.88, 0.7, 1.91], [7.34, 0.34, 7.72], [6.99, 1.9, 2.15], [5.76, 4.18, 2.39], [6.53, 2.84, 4.48], [1.19, 1.75, 5.79], [2.16, 5.99, 4.36], [2.3, 7.65, 6.6], [3.27, 2.85, 6.69], [4.51, 8.42, 10.08], [1.95, 5.12, 6.72], [6.42, 6.0, 4.0], [8.34, 8.71, 0.14], [10.4, 0.98, 8.83]], "P": [[6.32, 8.32, 0.81], [6.84, 4.59, 5.73], [4.13, 2.12, 8.6], [9.94, 2.46, 6.93], [0.31, 6.74, 6.93], [1.7, 3.76, 1.61], [4.22, 9.43, 3.93], [7.39, 7.78, 4.9], [4.94, 2.21, 2.99], [9.49, 8.99, 2.09], [1.4, 10.02, 6.02], [9.41, 5.02, 9.86], [10.4, 5.9, 3.96], [2.74, 8.97, 8.65], [2.21, 3.58, 4.97], [4.24, 5.78, 3.24], [5.86, 4.29, 9.96], [1.11, 0.91, 0.41], [7.47, 5.57, 2.06], [8.92, 9.72, 8.73], [9.03, 2.69, 2.26], [3.95, 6.05, 7.0], [7.41, 0.94, 5.55], [3.29, 6.4, 10.25]]}}, "density": {"method": "The volume that VASP's r²SCAN gave after the learned potential's quench.", "known_error": "Against 31 measured amorphous metals it was 3% high on average, and its root-mean-square error in a change was 9%.", "g_per_cm3": 7.18}}